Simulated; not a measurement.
{"formula": "CaAgSn", "space_group": "P-6m2", "property": "Mössbauer parameters", "of": {"nucleus": "119Sn"}, "method": {"name": "r²SCAN", "program": "dft", "known_error": "In our tests its isomer shifts missed 27 measured ones by 0.12 mm/s on average, and its splittings were typically a quarter off, and too large for tin(II)."}, "notes": ["The parameters are for atoms at rest. Velocities are for the γ ray of 23.87 keV. The splitting has the sign of eQVzz, for the excited level's tabulated quadrupole moment Q of −132 mb (Stone, IAEA, INDC(NDS)-0833, 2021).", "The isomer shift is against CaSnO₃ or SnO₂, from the density at the nucleus by a straight line that is fitted to the measured shifts of 27 sites. How well it ranks similar crystals hasn't been tested.", "Spin–orbit coupling is left out, which can move the gradients at and beside Sn. In our tests it moved some heavy elements' by next to nothing, and Bi's in Bi₂Se₃ by over half."], "caution": "The crystal's structure or ground state is in some doubt; see the notes after the results.", "structure": {"cell": {"a": 4.833, "c": 3.645}, "sites": [["Ca", "1a", 0, 0, 0], ["Ag", "1d", "1/3", "2/3", 0.5], ["Sn", "1f", "2/3", "1/3", 0.5]], "relaxed_in": "r²SCAN", "starting_structure": "a calculated one from the Alexandria database"}, "values": {"sites": {"Sn": {"isomer_shift_mm_per_s": 1.91, "quadrupole_splitting_mm_per_s": -1.64, "Vzz_1e21_V_per_m2": 19.8, "asymmetry": 0, "Vzz_axis": "along c"}}}, "ground_state": {"method": "r²SCAN", "program": "dft", "energy_above_hull_meV_per_atom": 14, "magnetic_order": "none"}, "notes_on_the_results": {"notes": ["By Löwdin's projections, Sn's valence shell holds 1.49 s and 3.38 p electrons, of which the p orbital along the axis of Vzz holds 0.94 electrons, and the two across it 1.22 each on average. These counts move charge from anions to cations, so they compare only between sites with like neighbours, and to about 0.03 electron. In our tests such counts followed large changes of a gradient, but not always those of about 10%. In a few test crystals an s electron was worth about +3.6 mm/s of shift, and a p electron −0.4.", "The remaining notes are on the crystal's structure and ground state.", "The crystal lies 14 meV per atom above another structure of this formula, one built by analogy with a form of CaCuSn, in space group Imm2."]}, "run_times": {"this_property": ["r²SCAN single point with electric field gradients (3 atoms, 16,399 k-points): 24 s on 16 vCPUs (Intel Xeon).", "r²SCAN single point with electric field gradients (3 atoms, 6,358 k-points): 42 s on 4 vCPUs (Intel Xeon).", "r²SCAN single point (3 atoms, 3,528 k-points): 34 s on 4 vCPUs (Intel Xeon).", "Together these used 11 vCPU-minutes."]}}